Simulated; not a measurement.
{"formula": "Sc4Mo2C3S3", "space_group": "C2/c", "property": "electric field gradients and quadrupole couplings", "method": {"name": "r²SCAN", "program": "dft", "known_error": "In our tests on 74 crystals, 83 quadrupole couplings of various elements lay typically 10% from the measured ones, and within 25% four times in five, though small ones can be far off."}, "notes": ["The gradients are for atoms at rest. Vzz is the tensor's principal value of largest size. A coupling is the size of eQVzz/h, for the isotope's tabulated quadrupole moment Q (Stone, IAEA, INDC(NDS)-0833, 2021). A site's number counts its element's sites in the structure's order."], "caution": "Some of these results are doubtful; see the notes after them.", "values": {"sites": {"Sc1": {"Vzz_1e21_V_per_m2": 1.47, "asymmetry": 0.74, "Vzz_axis": "towards a neighbouring C", "isotope": "45Sc", "quadrupole_coupling_size_MHz": 7.84, "highest_NQR_line_MHz": 1.58}, "Sc2": {"Vzz_1e21_V_per_m2": 0.85, "asymmetry": 0.97, "isotope": "45Sc", "quadrupole_coupling_size_MHz": 4.5, "highest_NQR_line_MHz": 0.867}, "Mo": {"Vzz_1e21_V_per_m2": 5.56, "asymmetry": 0.62, "isotope": "95Mo", "quadrupole_coupling_size_MHz": 2.96, "highest_NQR_line_MHz": 0.833}, "C1": {"Vzz_1e21_V_per_m2": -1.41, "asymmetry": 0.62}, "C2": {"Vzz_1e21_V_per_m2": 0.78, "asymmetry": 0.76}, "S1": {"Vzz_1e21_V_per_m2": -4.91, "asymmetry": 0.57, "isotope": "33S", "quadrupole_coupling_size_MHz": 8.24, "highest_NQR_line_MHz": 4.34}, "S2": {"Vzz_1e21_V_per_m2": -4.1, "asymmetry": 0.83, "isotope": "33S", "quadrupole_coupling_size_MHz": 6.88, "highest_NQR_line_MHz": 3.81}}}, "structure": {"cell": {"a": 9.98, "b": 5.799, "c": 12.124, "beta": 105.55}, "sites": [["Sc", "8f", 0.119, 0.0737, 0.1062], ["Sc", "8f", 0.2102, 0.088, 0.3936], ["Mo", "8f", 0.0638, 0.4093, 0.9158], ["C", "4c", 0.25, 0.25, 0], ["C", "8f", 0.0796, 0.2608, 0.4999], ["S", "4e", 0, 0.8922, 0.25], ["S", "8f", 0.1585, 0.4255, 0.2511]], "relaxed_in": "r²SCAN", "starting_structure": "a calculated one from the Open Quantum Materials Database"}, "ground_state": {"method": "r²SCAN", "program": "dft", "energy_above_hull_meV_per_atom": 70, "magnetic_order": "none"}, "notes_on_the_results": {"notes": ["At Mo, C1, C2, S1 and S2, a coarser mesh of k-points may change the gradient by up to a quarter, or by 0.04 × 10²¹ V/m² where it is small.", "Where the asymmetry is near 1, Vzz's sign and axis say little.", "The remaining notes are on the crystal's structure and ground state.", "The ground state's bands, in r²SCAN, touch or overlap only slightly, and that functional can close a real gap."]}, "run_times": {"this_property": ["r²SCAN single point with electric field gradients, 2 runs (24 atoms): 18 s (288 k-points) and 25 s (605 k-points) on 16 vCPUs (AMD EPYC)."]}}